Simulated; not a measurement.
{"material": "amorphous SiO₂/largely crystalline HfO₂ with an oxide layer of 50% Ce and 50% Gd, at 10.9×10¹⁴ cations/cm²", "family": "thinner and thicker dipole layers between amorphous silica and largely crystalline hafnia", "design": {"dopant": "Ce", "codopant": "Gd", "share": 50, "cations": 12}, "added_cations_1e14_per_cm2": {"Ce": 5.44, "Gd": 5.44}, "method": "Learned potentials made this structure. NEP89 quenched the two films, and PET-MAD relaxed them, and then, with every mass set to 25 u, melted the middle of the stack at 5000 K, held it at 3200 K for 4.5 ps, cooled it to 1400 K in 9 ps and then to 100 K, and relaxed it. r²SCAN in VASP at 420 eV (PAW, Γ point, dipole correction) then relaxed it for up to 12 steps, towards 0.12 eV/Å. Atoms tagged 0 stayed where the potentials put them, and those tagged 2 moved as one body. A threshold shift is the vacuum step of a blank, which is the same stack with a layer of HfO₂, less this stack's. The learned potential is poor for open 4f shells, so it melted Y in place of Gd, and only the DFT relaxation tells the two apart. There Gd is trivalent, with its 4f electrons held in the core, so their levels are left out of the gap. Our DFT code has no PAW file of Eu, Gd or Yb with 4f in the core, so VASP calculated these cells. The undoped ones are our DFT code's. The blank's layer has as many cations as this one. What HSE06 adds to the blank is taken from a blank with eight. No cell was tested for whether bonds still join the silica to the hafnia.", "check_against_measurements": "At this dose the method failed its check. With La, Al and Y, mean shifts from the blank were 0.37 V off, where predicting no shift gives 0.29, though the three came out in the measured order. From the stack with no layer, which wasn't the check's zero, they were 0.20 V off. The measured values were interpolated or scaled from other doses, and the other elements and quantities are unchecked at this one. No measured shift was compared for Ce. Measured with Gd alone, in other stacks: about −0.35 V from a cap of unknown dose, though +0.11 V without the gate's silicon overlayer (Caraveo-Frescas et al., Applied Physics Letters, 2012).", "limits": "There is no silicon channel, gate metal or fixed charge, and the layer was put at the interface by hand. The potentials have no explicit long-range electrostatics. PET-MAD's energies favour large dipoles more than r²SCAN's do, so it probably exaggerates differences between layers. The slab's free faces can set its gap. The melt's height is fixed by an assumed volume for each oxide, which the added thickness mostly repeats.", "note": "This is one small glass. Its step scatters from glass to glass by 0.6 to 1.2 V, depending on the layer, so only the mean of many is a prediction. A state's shares are of its weight inside VASP's PAW spheres, and another division would give other shares.", "zero_of_the_shifts": "The blank only adds HfO₂ to HfO₂, which should shift nothing, yet its vacuum step lies 0.41 ± 0.05 V from that of the stack with no layer, for an unknown cause. So the zero of these shifts is unsure by about that much, and those from the blank were mostly more negative than the measured ones.", "threshold_shift_of_all_cells_V": {"mean": -0.702, "standard_error": 0.07, "cells": 125, "mean_from_the_stack_with_no_layer": -0.285}, "r2SCAN": {"vacuum_step_hafnia_less_silica_eV": -1.015, "slab_gap_eV": 1.426, "highest_filled_state_shares": {"Si": 0.0, "O": 0.84, "Hf": 0.03, "Ce": 0.11, "Gd": 0.02}, "lowest_empty_state_shares": {"Si": 0.0, "O": 0.01, "Hf": 0.0, "Ce": 0.99, "Gd": 0.0}, "threshold_shift_V": -0.248, "largest_force_left_eV_per_angstrom": 0.635, "dopants": {"Ce": {"effective_coordination_number": 5.05, "oxygen_bond_angstrom": 2.236, "share_of_its_oxygens_on_Si": 0.5, "share_of_its_oxygens_on_Hf": 0.43}, "Gd": {"effective_coordination_number": 5.95, "oxygen_bond_angstrom": 2.315, "share_of_its_oxygens_on_Si": 0.52, "share_of_its_oxygens_on_Hf": 0.33}}, "Si_O_Si_bridges": 36, "oxygens_on_one_Si": 24, "O_O_bonds": 0}, "structure_from_the_learned_potentials": {"cell_angstrom": [10.5, 10.5, 31.0], "elements": "Si Si O O Si O Si O Si Si O O O O O O Si O O Si O O Si O O O O O Si O O O O Si O O Si Si O O Si O Si Si O O Si Si O O O O O O Si O O O O O O O Si O O Si O Si Si O O Si O O O Hf Hf O Hf Hf O Hf Hf O O O O O O Hf O O O O O O O O O Hf Hf O O O Hf Hf O O O Hf O O O O Hf O Hf O O Hf Hf O Hf Hf Hf Hf O O O O O Hf O Hf O O O O O Hf O O O Hf Ce O Ce O Gd O O O Ce O Gd O O Ce Ce O O O O Gd Gd O O O O O Ce O Gd O O Gd O", "tags": "101011110001111000100001101100000001100111100011101010011100011000010001112212221112122122111221222121121112122221211122121121211122221121211122111111111111111111111111111111111", "positions_angstrom": [[3.065, 4.299, 13.87], [3.743, 7.962, 6.464], [5.518, 3.885, 16.935], [6.683, 7.696, 8.359], [9.83, 4.148, 18.548], [1.295, 7.918, 9.747], [5.876, 9.605, 12.394], [2.714, 5.619, 9.506], [7.82, 4.75, 7.517], [2.595, 2.684, 7.793], [5.491, 1.182, 6.63], [9.636, 9.081, 10.846], [5.903, 4.12, 19.942], [6.222, 0.374, 13.31], [5.744, 9.875, 10.796], [7.615, 5.301, 9.035], [2.109, 6.927, 8.773], [10.08, 1.79, 8.629], [6.301, 6.644, 10.824], [6.416, 6.373, 9.243], [4.412, 10.348, 8.592], [3.906, 3.559, 8.112], [4.159, 0.345, 7.056], [7.072, 8.482, 12.566], [4.554, 9.032, 13.169], [9.396, 4.462, 7.353], [8.2, 6.218, 12.683], [4.481, 1.586, 10.943], [6.806, 7.455, 6.747], [1.114, 6.364, 7.641], [6.284, 1.548, 9.126], [2.072, 2.208, 9.229], [2.573, 7.153, 5.611], [4.028, 4.717, 9.233], [5.128, 5.672, 8.58], [0.072, 3.379, 10.573], [10.154, 7.917, 9.854], [6.64, 1.864, 7.561], [7.368, 5.939, 6.491], [3.854, 3.171, 12.98], [10.073, 10.342, 11.8], [2.527, 5.548, 13.03], [6.715, 2.832, 16.6], [9.496, 8.738, 6.819], [3.752, 9.564, 6.164], [1.523, 3.654, 7.12], [4.895, 2.991, 11.718], [0.593, 2.015, 9.886], [4.566, 4.163, 10.632], [0.493, 5.216, 5.424], [6.266, 1.615, 15.609], [6.892, 3.44, 7.284], [8.872, 0.713, 12.366], [9.544, 8.254, 8.38], [1.056, 6.641, 6.049], [9.755, 6.454, 10.411], [0.298, 9.564, 13.073], [0.609, 0.768, 10.918], [3.296, 7.754, 8.028], [2.926, 1.389, 6.902], [8.011, 1.134, 7.164], [1.976, 3.663, 14.959], [2.992, 0.53, 17.83], [10.473, 7.84, 5.867], [5.292, 7.533, 6.131], [9.605, 1.288, 7.135], [10.063, 10.273, 6.754], [5.189, 0.587, 9.868], [0.107, 3.94, 6.416], [7.954, 8.522, 6.277], [10.096, 2.412, 6.027], [6.755, 6.88, 12.378], [0.47, 2.478, 21.839], [5.72, 2.38, 21.846], [1.858, 4.117, 23.759], [8.577, 0.616, 25.141], [7.034, 2.345, 20.048], [4.576, 7.622, 23.566], [3.33, 0.618, 25.151], [5.991, 2.368, 24.041], [7.373, 2.245, 17.961], [3.255, 7.952, 17.079], [1.474, 9.296, 20.07], [9.828, 4.12, 23.555], [10.391, 9.125, 18.568], [9.827, 0.619, 23.559], [4.626, 2.371, 25.517], [5.74, 9.406, 21.908], [4.576, 0.622, 23.563], [0.744, 5.868, 24.041], [0.438, 0.646, 19.976], [8.469, 9.367, 21.548], [8.358, 0.679, 19.812], [9.825, 7.619, 23.556], [1.857, 7.62, 23.761], [2.881, 7.999, 19.178], [9.875, 2.371, 25.515], [7.435, 9.369, 25.565], [7.434, 5.864, 25.57], [7.142, 9.379, 19.978], [5.991, 9.368, 24.043], [2.575, 6.016, 17.621], [8.367, 5.808, 21.543], [2.184, 2.368, 25.576], [9.608, 7.515, 21.47], [9.573, 0.666, 21.484], [3.184, 9.333, 21.479], [2.185, 9.369, 25.575], [0.464, 9.36, 21.872], [3.329, 7.618, 25.153], [7.106, 0.618, 23.749], [4.576, 4.126, 23.565], [1.856, 0.618, 23.763], [8.363, 7.549, 19.788], [0.744, 2.368, 24.044], [5.677, 5.873, 21.867], [6.971, 5.958, 19.912], [3.274, 2.306, 21.417], [9.876, 9.364, 25.515], [8.58, 7.615, 25.142], [9.646, 4.23, 21.512], [7.433, 2.366, 25.564], [4.408, 0.545, 21.387], [4.454, 7.716, 21.462], [0.743, 9.367, 24.044], [2.069, 6.052, 19.616], [7.107, 4.118, 23.75], [3.172, 2.117, 17.744], [0.626, 7.38, 20.137], [4.042, 9.973, 17.179], [7.103, 7.616, 23.757], [3.329, 4.118, 25.152], [9.875, 5.866, 25.512], [8.579, 4.116, 25.14], [0.385, 5.807, 22.029], [3.245, 6.075, 21.238], [4.626, 5.869, 25.527], [2.3, 8.342, 15.417], [2.183, 5.869, 25.572], [4.457, 4.149, 21.354], [2.89, 0.738, 14.737], [3.114, 4.188, 19.619], [4.628, 9.371, 25.522], [5.989, 5.866, 24.048], [9.093, 4.638, 11.34], [10.402, 2.693, 18.136], [10.158, 3.938, 15.211], [0.46, 4.554, 19.752], [6.311, 5.762, 15.781], [8.526, 4.129, 19.559], [4.097, 4.997, 14.981], [5.811, 0.604, 19.929], [9.509, 0.341, 17.822], [7.964, 7.23, 15.504], [4.839, 0.021, 15.041], [1.508, 0.168, 17.272], [5.713, 6.376, 13.467], [1.769, 2.446, 19.888], [9.39, 7.75, 14.095], [9.296, 3.641, 13.187], [2.96, 0.332, 19.488], [7.716, 3.743, 15.618], [7.747, 9.44, 18.022], [3.661, 7.141, 13.954], [8.868, 7.522, 17.543], [10.357, 6.02, 14.592], [6.442, 3.094, 12.183], [5.771, 7.699, 19.928], [7.091, 6.142, 17.935], [9.858, 5.245, 17.392], [1.049, 0.008, 14.998], [9.956, 1.774, 15.34], [3.375, 4.074, 16.866], [4.789, 7.41, 16.051], [9.874, 9.191, 15.812], [7.696, 2.0, 13.646], [8.432, 2.456, 21.559]]}, "structure_after_r2SCAN": {"cell_angstrom": [10.5, 10.5, 31.0], "elements": "Si Si O O Si O Si O Si Si O O O O O O Si O O Si O O Si O O O O O Si O O O O Si O O Si Si O O Si O Si Si O O Si Si O O O O O O Si O O O O O O O Si O O Si O Si Si O O Si O O O Hf Hf O Hf Hf O Hf Hf O O O O O O Hf O O O O O O O O O Hf Hf O O O Hf Hf O O O Hf O O O O Hf O Hf O O Hf Hf O Hf Hf Hf Hf O O O O O Hf O Hf O O O O O Hf O O O Hf Ce O Ce O Gd O O O Ce O Gd O O Ce Ce O O O O Gd Gd O O O O O Ce O Gd O O Gd O", "tags": "101011110001111000100001101100000001100111100011101010011100011000010001112212221112122122111221222121121112122221211122121121211122221121211122111111111111111111111111111111111", "positions_angstrom": [[2.899, 4.49, 13.684], [3.743, 7.962, 6.464], [5.242, 4.068, 16.574], [6.683, 7.696, 8.359], [9.521, 4.649, 18.178], [1.291, 7.911, 9.756], [5.894, 9.606, 12.305], [2.712, 5.617, 9.503], [7.82, 4.75, 7.517], [2.595, 2.684, 7.793], [5.491, 1.182, 6.63], [9.662, 9.146, 10.831], [5.584, 4.597, 19.552], [6.365, 0.273, 13.288], [5.838, 9.912, 10.717], [7.615, 5.301, 9.035], [2.109, 6.927, 8.773], [10.08, 1.79, 8.629], [6.192, 6.627, 10.784], [6.416, 6.373, 9.243], [4.412, 10.348, 8.592], [3.906, 3.559, 8.112], [4.159, 0.345, 7.056], [7.038, 8.42, 12.448], [4.482, 9.166, 12.97], [9.396, 4.462, 7.353], [7.958, 6.063, 12.668], [4.467, 1.582, 10.972], [6.806, 7.455, 6.747], [1.114, 6.364, 7.641], [6.284, 1.548, 9.126], [2.072, 2.208, 9.229], [2.573, 7.153, 5.611], [4.028, 4.717, 9.233], [5.128, 5.672, 8.58], [0.06, 3.412, 10.543], [10.152, 7.952, 9.851], [6.64, 1.864, 7.561], [7.368, 5.939, 6.491], [3.837, 3.322, 12.979], [10.318, 10.266, 11.824], [2.392, 5.636, 12.697], [6.501, 3.097, 16.278], [9.496, 8.738, 6.819], [3.752, 9.564, 6.164], [1.523, 3.654, 7.12], [4.881, 3.013, 11.73], [0.596, 2.051, 9.871], [4.582, 4.156, 10.616], [0.493, 5.216, 5.424], [6.193, 1.75, 15.418], [6.892, 3.44, 7.284], [9.226, 0.467, 12.761], [9.544, 8.254, 8.38], [1.056, 6.641, 6.049], [9.677, 6.554, 10.495], [0.718, 9.37, 12.884], [0.656, 0.818, 10.915], [3.296, 7.754, 8.028], [2.926, 1.389, 6.902], [8.011, 1.134, 7.164], [1.756, 3.863, 14.738], [2.907, 0.774, 17.64], [10.473, 7.84, 5.867], [5.292, 7.533, 6.131], [9.605, 1.288, 7.135], [10.063, 10.273, 6.754], [5.175, 0.61, 9.862], [0.107, 3.94, 6.416], [7.954, 8.522, 6.277], [10.096, 2.412, 6.027], [6.589, 6.842, 12.329], [0.139, 2.957, 21.424], [5.403, 2.894, 21.46], [1.503, 4.619, 23.315], [8.222, 1.118, 24.697], [6.691, 2.826, 19.742], [4.221, 8.124, 23.122], [2.976, 1.12, 24.707], [5.637, 2.87, 23.597], [7.163, 2.62, 17.676], [3.025, 8.361, 16.917], [1.06, 9.762, 19.51], [9.473, 4.622, 23.111], [9.864, 9.727, 18.225], [9.472, 1.121, 23.115], [4.272, 2.873, 25.073], [5.384, 9.875, 21.456], [4.222, 1.124, 23.119], [0.389, 6.37, 23.597], [0.087, 1.176, 19.501], [8.108, 9.841, 21.168], [7.961, 1.132, 19.494], [9.47, 8.121, 23.112], [1.502, 8.122, 23.317], [2.629, 8.394, 19.069], [9.52, 2.873, 25.071], [7.08, 9.871, 25.121], [7.079, 6.366, 25.126], [6.734, 9.863, 19.611], [5.636, 9.87, 23.599], [2.351, 6.476, 17.42], [8.059, 6.288, 21.119], [1.829, 2.87, 25.132], [9.261, 8.03, 21.026], [9.24, 1.108, 21.062], [2.82, 9.838, 21.206], [1.83, 9.871, 25.132], [0.1, 9.847, 21.365], [2.974, 8.12, 24.709], [6.751, 1.12, 23.305], [4.222, 4.628, 23.121], [1.502, 1.12, 23.319], [7.946, 8.068, 19.434], [0.389, 2.87, 23.6], [5.351, 6.361, 21.441], [6.585, 6.476, 19.606], [2.956, 2.803, 21.069], [9.521, 9.866, 25.071], [8.225, 8.117, 24.698], [9.312, 4.708, 21.099], [7.078, 2.868, 25.12], [4.039, 1.002, 21.014], [4.004, 8.231, 21.012], [0.388, 9.869, 23.6], [1.706, 6.485, 19.373], [6.752, 4.62, 23.307], [2.683, 2.343, 17.34], [0.209, 7.855, 19.574], [4.108, 10.293, 17.17], [6.748, 8.118, 23.313], [2.974, 4.62, 24.708], [9.52, 6.368, 25.068], [8.225, 4.618, 24.696], [0.09, 6.317, 21.553], [2.916, 6.463, 20.938], [4.271, 6.371, 25.083], [2.015, 8.499, 15.259], [1.828, 6.371, 25.128], [4.133, 4.626, 20.959], [2.826, 0.718, 14.718], [2.802, 4.609, 19.224], [4.273, 9.873, 25.078], [5.634, 6.368, 23.604], [9.065, 4.672, 11.321], [10.117, 3.255, 17.601], [9.973, 4.193, 15.097], [0.154, 4.978, 19.377], [6.009, 6.085, 15.562], [8.233, 4.546, 19.18], [3.738, 5.385, 14.839], [5.452, 1.134, 19.559], [8.947, 0.96, 17.433], [7.72, 7.499, 15.151], [4.854, -0.038, 14.999], [1.611, -0.191, 17.244], [5.418, 6.513, 13.324], [1.454, 2.872, 19.55], [9.218, 7.918, 13.785], [9.315, 3.581, 13.097], [2.705, 0.803, 19.282], [7.551, 3.991, 15.365], [7.282, 9.927, 17.6], [3.29, 7.403, 13.683], [8.555, 7.993, 17.219], [10.213, 6.108, 14.258], [6.439, 3.06, 12.163], [5.382, 8.182, 19.516], [6.739, 6.569, 17.626], [9.534, 5.775, 17.054], [0.933, 0.053, 14.867], [9.603, 1.758, 15.413], [3.097, 4.41, 16.724], [4.557, 7.934, 15.779], [9.702, 9.261, 15.44], [7.756, 1.942, 13.643], [8.115, 2.932, 21.192]]}, "run_times": ["melt and quench of 2 cells with the learned potential PET-MAD, 64 runs (177 atoms): 2,506 to 5,642 s each on 4 vCPUs (AMD EPYC, Intel Xeon).", "r²SCAN relaxation in VASP, 128 runs (177 atoms): 2,319 to 20,330 s each on 16 vCPUs (AMD EPYC, Intel Xeon).", "HSE06 single point in VASP, 4 runs (177 atoms): 1,984 to 5,320 s each on 16 vCPUs (AMD EPYC)."]}